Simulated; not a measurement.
{"formula": "SrRh3Cu2", "space_group": "P6/mmm", "property": "plasma frequency and Fermi velocity", "method": {"name": "r²SCAN", "program": "The DFT code and BoltzTraP2 26.3.1", "known_error": "In our tests on 28 metals, its plasma frequencies missed the measured ones by 13% in the median and were mostly too high, most of all in the magnets Fe and FeSn, at 1.7 and 2.6 times the measured."}, "notes": ["BoltzTraP2 interpolated the bands from 198 irreducible k-points. The sums over the Fermi surface are at 300 K, without spin–orbit coupling. The plasma frequency is Drude's, unscreened. All electrons are taken to have one mean free path λ, which isn't calculated. Correlations that make electrons heavier are left out.", "These are the figures of the magnetic order that is given, and can change much with that order.", "The remaining notes are on the crystal's structure and ground state.", "r²SCAN can give a metal moments that are too large, or that the real one lacks, and can choose the wrong order."], "caution": "The crystal's structure or ground state is in some doubt; see the notes after the results.", "structure": {"cell": {"a": 5.31, "c": 4.093}, "sites": [["Sr", "1a", 0, 0, 0], ["Rh", "3g", 0.5, 0, 0.5], ["Cu", "2c", "1/3", "2/3", 0]], "relaxed_in": "r²SCAN", "starting_structure": "a calculated one from the Alexandria database"}, "values": {"plasma_frequency_eV": 3.65, "rms_fermi_velocity_1e5_m_per_s": 3.93, "resistivity_times_mean_free_path_1e-16_ohm_m2": 15.9, "lowest_plasma_frequency_eV": 2.64, "highest_plasma_frequency_eV": 4.06, "resistivity_times_mean_free_path_along_best_axis_1e-16_ohm_m2": 13.3, "resistivity_times_mean_free_path_along_worst_axis_1e-16_ohm_m2": 25.8}, "ground_state": {"method": "r²SCAN", "program": "dft", "energy_above_hull_meV_per_atom": 31, "magnetic_order": "antiferromagnetic"}, "notes_on_the_results": {"notes": ["The plasma frequency is 4.06 eV in the ab plane and 2.64 along c, with a root mean square of 3.65. On their own k-mesh, these sums have 0.55 states per eV and atom at the Fermi level.", "The resistivity times λ is 13.3 × 10⁻¹⁶ Ω m² in the ab plane and 25.8 along c, with a harmonic mean of 15.9.", "The remaining notes are on the crystal's structure and ground state.", "The ground state leaves out spin–orbit coupling, which is strong on Rh, and can change or remove the moments, and with them the order and any gap."]}, "run_times": {"this_property": ["r²SCAN single point with band energies, 5 runs (12 atoms, 600 k-points, spin-polarised): from 22 s (bands at 48 k-points) to 63 s (bands at 320 k-points) on 16 vCPUs (AMD EPYC), summing to 3.6 min.", "BoltzTraP2, band interpolation and Boltzmann transport, 3 runs (12 atoms, 26 bands): from 7 s (48 irreducible k-points) to 8 s (198 irreducible k-points) on 4 vCPUs (Intel Xeon), summing to 23 s.", "Together these used 59 vCPU-minutes."]}}